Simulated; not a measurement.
{"formula": "CrHfNbO6", "space_group": "P4_2nm", "property": "Bader charges", "method": {"name": "r²SCAN+U (U = 1 eV on Cr), with Bader's analysis of the density", "program": "our DFT code", "known_error": "In our tests on over 100 crystals, our DFT code's and VASP's mean charges of an element differed by 0.01 e in the median, and by about 0.3 e at most, in perchlorates, where our DFT code's match a calculation with all the electrons."}, "notes": ["A Bader charge is not an oxidation state: in a salt it's usually smaller, and in an alloy it also counts how the atoms share the space.", "Our own script averages the atoms' charges, and gives any maximum of the density on a bond between two like atoms of a non-metal or metalloid to those atoms.", "The values leave out spin–orbit coupling.", "The remaining notes are on the crystal's structure and ground state.", "In our tests on oxides, the gap in r²SCAN with a U missed measured ones by 0.5 eV on average, and was about as often too wide as too narrow.", "r²SCAN+U can choose the wrong magnetic order, or give one to a crystal that really has none."], "values": {"mean_charges_e": {"Cr": 1.93, "Hf": 2.74, "Nb": 2.91, "O": -1.26}, "mean_basin_volumes_Å3": {"Cr": 7.8, "Hf": 9.9, "Nb": 8.9, "O": 12.7}}, "structure": {"cell": {"a": 4.714, "c": 9.263}, "sites": [["Cr", "2a", 0, 0, 0], ["Hf", "2a", 0, 0, 0.3306], ["Nb", "2a", 0, 0, 0.6657], ["O", "4c", 0.1889, 0.1889, 0.8331], ["O", "4c", 0.1985, 0.1985, 0.5079], ["O", "4c", 0.1997, 0.1997, 0.1618]], "relaxed_in": "r²SCAN+U (U = 1 eV on Cr)", "starting_structure": "a calculated one from the Alexandria database"}, "ground_state": {"method": "r²SCAN+U", "program": "our DFT code", "energy_above_hull_meV_per_atom": 31, "magnetic_order": "antiferromagnetic"}, "run_times": {"this_property": ["Our DFT code, r²SCAN+U single point with Bader charges (36 atoms, 96 k-points, spin-polarised): 1.9 min on 16 vCPUs (AMD EPYC)."]}}